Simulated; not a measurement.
{"formula": "Os2Si3", "space_group": "Pbcn", "property": "point defect", "of": {"defect": "Si vacancy", "site": ["Si", "8d", 0.0742, 0.2048, 0.9427]}, "method": {"name": "DD-RSH-CAM supercell at one k-point, with the atoms held where r²SCAN left them after a search in PBEsol, and corrected for its size", "program": "VASP 6.6.1, with our DFT code for the band gap and the permittivities, and pydefect 0.10.1 for the correction"}, "notes": ["This method has missed carriers that trap themselves on low-spin Co in its oxides, so it may miss one on Os here, and a level near a band edge may in truth be deeper.", "Each charge's spin was chosen at a k-point that splits degenerate levels, and in PBEsol unless another came close there, so a higher one may be the true one. Only the nearest neighbours are listed, so longer bonds may be left out.", "The remaining notes are on the crystal's structure and ground state.", "In an intermetallic compound, boride, carbide or silicide of a transition metal, the gap in r²SCAN can be too wide as well as too narrow."], "caution": "Some of these results are doubtful; see the notes after them.", "structure": {"cell": {"a": 11.188, "b": 8.963, "c": 5.591}, "sites": [["Os", "4c", 0, 0.0374, 0.25], ["Os", "4c", 0, 0.577, 0.25], ["Os", "8d", 0.2449, 0.1871, 0.2377], ["Si", "8d", 0.0742, 0.2048, 0.9427], ["Si", "8d", 0.1324, 0.3965, 0.397], ["Si", "8d", 0.1804, 0.0636, 0.5895]], "relaxed_in": "r²SCAN", "starting_structure": "a calculated one from the Materials Project"}, "values": {"host_band_gap_eV": 1.17}, "ground_state": {"method": "r²SCAN", "program": "our DFT code", "energy_above_hull_meV_per_atom": 0, "magnetic_order": "none"}, "notes_on_the_results": {"notes": ["Charges from +2 to −4 were calculated, in a supercell of 80 atoms whose images lie 10.6 Å apart. There, at one mean-value k-point, away from Γ, VASP relaxed 18 defect structures with PBEsol, and then, with r²SCAN, the best at each charge that the defect held. A relaxation stops, often at its first step in the second functional, once it is predicted to gain under 4 meV more in the first or 8 meV in the second, and that gain is counted. One that runs out of steps may have up to 50 meV left. The size correction (after Kumagai and Oba) uses a static permittivity of 43 to 65 by axis. Of three sites it is on the one that is lowest at a charge of 0, by 0.18 and 0.21 eV in PBEsol. Its other charges were started only there, and on another site its levels may differ.", "VASP then ran DD-RSH-CAM on four of the defect's structures and on the perfect cell, with the atoms held. Those are the states that were stable in r²SCAN or might become so, and the hybrid hasn't tested any other charge. The valence-band top is the perfect cell's highest level, moved by r²SCAN's step from its k-point to the true top, and the gap of 1.2 eV is DD-RSH-CAM's by our DFT code. These values leave out spin–orbit coupling, which narrows the ground state's gap by 0.09 eV. DD-RSH-CAM's share of exact exchange falls from 100% at short range to 6% at long range, which is the inverse of the crystal's electronic permittivity, and is half way between at 0.3 Å. Where a band edge is made of d levels whose shell isn't full, DD-RSH-CAM's gap can be far too wide: by 1 to 3 eV in the monoxides from MnO to NiO (Liu et al., 2020, J. Phys.: Condens. Matter 32, 015502). In our tests it is 0.7 eV too wide in TiO₂, whose shell is empty, and in LiCoO₂, whose cobalt has no moment, it is 6.5 eV where HSE06 gives 4.2.", "As the Fermi level rises through the gap, the defect's charge seems to go from 0 to −1, then −2, then −4. (0/−1) isn't settled, and came out 0.16 eV above the valence-band top and 1.01 eV below the conduction-band bottom. (−1/−2) isn't settled, and came out 0.55 eV above the valence-band top and 0.62 eV below the conduction-band bottom. (−2/−4) isn't settled: at a charge of −3, its hole might trap itself in so polar a crystal, and no distortion that would trap it was calculated. Whatever that state's energy, the charges −2 and −4 cross 0.57 eV above the valence-band top and 0.61 eV below the conduction-band bottom. The charge of −2 may not be stable at all, since the state at a charge of −3 may lie lower. No positive state was found to be stable in the gap.", "Counting from the valence-band top, the study from r²SCAN's energies, in HSE06's gap of 1.4 eV, has (0/−1) at 0.31 eV; (−1/−4) unsettled at 0.68 eV. That puts (0/−1) 1.12 eV below HSE06's conduction-band bottom. Not all of that study's levels are settled.", "At a charge of 0, its 5 nearest Os (at first 2.38 to 2.56 Å away) move by under 0.05 Å on average, and its 3 nearest Si (at first 2.63 to 2.81 Å away) move about 0.1 Å inwards. At a charge of −1, with one unpaired electron and 63% of the atoms' spin on one Os, its 5 nearest Os (at first 2.38 to 2.56 Å away) move by under 0.05 Å on average, and its 3 nearest Si (at first 2.63 to 2.81 Å away) move about 0.1 Å inwards. At a charge of −2, with two unpaired electrons and 66% of the atoms' spin on two Os, its 5 nearest Os (at first 2.38 to 2.56 Å away) move about 0.05 Å outwards, and its 3 nearest Si (at first 2.63 to 2.81 Å away) move about 0.15 Å inwards. At a charge of −4, one Si atom nearby moves 1.0 Å, to lie between two empty sites, and then has 5 Os at 2.35 to 2.75 Å and 2 Si at 2.61 to 2.79 Å.", "The study in r²SCAN has these doubts, which the hybrid hasn't tested. A separate search, for the crystal's doping limits, found this defect lower, with a formation energy at the valence-band top of 5.29 eV at a charge of −4, though perhaps on another site. So a stable charge or a level may be missing or wrong here.", "The remaining notes are on the crystal's structure and ground state.", "Learned potentials relaxed some other structures of this formula and put them higher, and DFT didn't calculate them, so one may still be lower."], "on_the_method": {"known_error": "This sort of defect wasn't checked systematically, but donors' levels deeper than 0.1 eV were 0.4 eV from measured ones on average, and anion vacancies' 0.2 eV."}}, "run_times": {"this_property": ["Our DFT code, r²SCAN DFPT permittivity and Born charges with their ground state (40 atoms, 54 k-points, 200-point k-mesh for the density and further k-points of its own for the field's response): 3.1 min on 16 vCPUs (AMD EPYC).", "Our DFT code, RPA@r²SCAN dielectric matrix at one q-point with its ground state (40 atoms, 2 k-points, 2,339 empty bands, 100 eV screening cutoff): 3.5 min on 16 vCPUs (Intel Xeon).", "Our DFT code, DD-RSH-CAM single point (40 atoms, 45 k-points): 2.4 min on 32 vCPUs (AMD EPYC).", "Our DFT code, DD-RSH-CAM's screened stand-in single point with band energies (40 atoms, 45 k-points, bands at 2 k-points): 6.9 min on 32 vCPUs (Intel Xeon).", "Our DFT code, r²SCAN single point (40 atoms, 16 k-points): 29 s on 4 vCPUs (Intel Xeon).", "Our DFT code, HSE06 single point with band energies (40 atoms, 45 k-points, bands at 2 k-points): 3.7 min on 32 vCPUs (AMD EPYC).", "Our DFT code, r²SCAN single point with band energies (40 atoms, 32 k-points, bands at 4 k-points): 13 s on 16 vCPUs (Intel Xeon).", "Our DFT code, r²SCAN DFPT Γ-point phonons, permittivity and Born charges with their ground state (40 atoms, 54 k-points, 200-point k-mesh for the density and further k-points of its own for the field's response): 5.1 min on 16 vCPUs (AMD EPYC).", "pydefect, finite-size charge corrections, 21 runs: 2 to 3 s each on 4 vCPUs, summing to 53 s.", "Its runs, timed or not, include those on the perfect crystal, and the semilocal search for the defect's structures."]}}